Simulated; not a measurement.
{"material": "amorphous Hf₇₆Al₁₉Nb₅ oxide", "family": "amorphous high-κ oxides", "design": {"base": "Hf", "second": "Nb", "second_percent": 5, "third": "Al", "third_percent": 19, "fourth": null, "fourth_percent": 0, "nitrogen": 0}, "nominal_atomic_percent": {"Al": 6.48, "Hf": 25.94, "Nb": 1.71, "O": 65.87}, "method": "The learned potential PET-MAD-S 1.6 cooled 6 melts of about 99 atoms (starting temperature 4200 to 4500 K) at 91 to 99 K/ps, with its pressure corrected to DFT's, to 45% of their starting temperature, and then to 300 K in a few ps. r²SCAN+rVV10 then relaxed each glass's atoms and volume at 0 K. Springs kept the hot anions from pairing. So fast a quench leaves more disorder than a real glass has, and the composition may really crystallise or unmix. VASP then calculated the cells in r²SCAN+rVV10 at one k-point, without spin. A cell counts as relaxed if no force is over 0.15 eV/Å. A learned potential proposes how the ions follow a strain or a field, and directions in which it slides are pinned. That can leave one cell's modulus a fifth too high. The moduli are Voigt's averages, an upper bound. Neighbours are counted within 1.32 times the cation's usual distance to its three nearest anions, and their means are over the cations. The mean bond length averages each kind of bond's median. The formation energy is from the elements' crystals and molecules, whose runs had their own cutoff and k-meshes, with no correction. The electrons' responses are plain r²SCAN's. The spectrum is of independent electrons on a finer mesh, with the empty bands raised by HSE06's shift. Tauc's line is fitted where α is 30,000 to 200,000 per cm, and no gap is given where it ends well below the cells' lowest transitions. The index is at 633 nm, from ε∞ in a finite field, with that spectrum's dispersion.", "check_against_measurements": {"summary": "Against measurements on dense films and bulk glasses of oxides and oxynitrides, this method's mean error, and its root-mean-square error in a change, were: density 1% low and 5% (45 cases); Young's modulus 18% low and 21% (29 cases); index 1% high and 3% (34 cases); dielectric constant κ 3% low and 37% (76 cases); Tauc gap 13% low and 23% (31 cases, and 1 with no value). Over amorphous materials of all sorts, they were 1% high and 2% for 50 bond lengths, and 1% high and 13% for 53 coordination numbers. No formation energy or thermal conductivity was compared.", "properties": {"density": {"bar": "met", "least_change_taken_as_resolved": "12%"}, "Young's modulus": {"bar": "missed, with an error in a change of 21% (23% among films), against a bar of 11% and 64% for predicting no change", "least_change_taken_as_resolved": "26%"}, "refractive index": {"bar": "missed, with an error in a change of 4.1% among films, against a bar of 3.5% and 19% for predicting no change", "least_change_taken_as_resolved": "7%"}, "dielectric constant κ": {"bar": "missed, with an error in a change of 37% (45% among films), against a bar of 15% and 90% for predicting no change", "least_change_taken_as_resolved": "57%"}, "Tauc gap": {"bar": "missed, with an error in a change of 23%, against a bar of 9% and 39% for predicting no change", "least_change_taken_as_resolved": "26%"}, "mean bond length": {"bar": "missed, with an error in a change of 2.7% among films, against a bar of 2% and 22% for predicting no change", "least_change_taken_as_resolved": "4%"}, "mean coordination number": {"bar": "missed, with an error in a change of 13% (15% among films), against a bar of 10% and 69% for predicting no change", "least_change_taken_as_resolved": "17%"}}}, "density_g_per_cm3": {"mean": 8.27, "standard_error": 0.149, "cells": 6}, "youngs_modulus_gpa": {"mean": 143.005, "standard_error": 7.852, "cells": 6}, "refractive_index": {"mean": 2.06, "standard_error": 0.021, "cells": 4}, "static_dielectric_constant": {"mean": 18.22, "standard_error": 1.081, "cells": 4}, "tauc_gap_ev": {"mean": 4.814, "standard_error": 0.05, "cells": 4}, "mean_coordination": {"mean": 6.05, "standard_error": 0.093, "cells": 6}, "mean_bond_length_angstrom": {"mean": 2.057, "standard_error": 0.007, "cells": 6}, "formation_energy_ev_per_atom": {"mean": -3.588, "standard_error": 0.007, "cells": 6}, "reuss_lower_bound_on_youngs_modulus_gpa": 118.24, "neighbours": {"Al": {"O": {"number": 4.789, "median_distance_angstrom": 1.829}}, "Hf": {"O": {"number": 6.357, "median_distance_angstrom": 2.103}}, "Nb": {"O": {"number": 6.1, "median_distance_angstrom": 1.995}}, "O": {"Al": {"number": 0.467, "median_distance_angstrom": 1.829}, "Hf": {"number": 2.51, "median_distance_angstrom": 2.103}, "Nb": {"number": 0.156, "median_distance_angstrom": 1.995}}}, "spectrum": {"note": "Near and below the gap it includes the defect states that so fast a quench leaves.", "photon_energy_ev": [3.8, 4.3, 4.8, 5.3, 5.8, 6.3, 6.8, 7.3, 7.8], "epsilon_2": [0.0, 0.005, 0.043, 0.202, 0.582, 1.164, 2.115, 3.387, 4.475]}, "notes_on_the_results": {"remarks": ["HSE06's highest filled and lowest empty levels at Γ, which may be a defect's, lie 4.74, 4.48, 4.31, 4.84 eV apart in the cells. It puts the six levels on each side of the gap 1.12 eV further apart, on average, than r²SCAN does.", "Tauc's line is fitted to the cells' mean r²SCAN spectrum of independent electrons, raised by that much, where α is 30,000 to 200,000 cm⁻¹. α first reaches 10,000 cm⁻¹ at 5.00 eV and 100,000 cm⁻¹ at 6.05 eV.", "The cells' own indices are 2.060, 2.000, 2.087, 2.093, and those cells' mean density is 8.396 g/cm³."]}, "run_times": ["melt and quench on the learned potential PET-MAD-S 1.6 (with VASP's single points, to correct its pressure), 6 runs (97 to 100 atoms): 3,635 to 7,437 s each on 4 vCPUs (AMD EPYC, Intel Xeon).", "r²SCAN+rVV10 relaxation in VASP, 6 runs (97 to 100 atoms): 281 to 765 s each on 16 vCPUs (AMD EPYC, Intel Xeon).", "r²SCAN response to a field in VASP, 4 runs (97 to 100 atoms): 1,140 to 2,340 s each on 16 vCPUs (AMD EPYC, Intel Xeon).", "r²SCAN+rVV10 force constants in VASP, 4 runs (97 to 100 atoms): 478 to 1,006 s each on 16 vCPUs (AMD EPYC, Intel Xeon).", "r²SCAN+rVV10 elastic constants in VASP, 6 runs (97 to 100 atoms): 783 to 1,612 s each on 16 vCPUs (AMD EPYC, Intel Xeon).", "HSE06 levels in VASP, 4 runs (97 to 100 atoms): 208 to 294 s each on 16 vCPUs (AMD EPYC).", "r²SCAN optical spectrum in VASP, 4 runs (97 to 100 atoms): 586 to 1,017 s each on 16 vCPUs (AMD EPYC, Intel Xeon)."]}